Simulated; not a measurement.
{"formula": "ScTi2N3", "space_group": "Immm", "property": "relaxed structure and formation energy", "method": {"name": "r²SCAN", "program": "dft", "known_error": "On compounds other than oxides and halides in our tests, it missed measured formation enthalpies by 0.06 eV per atom and volumes by 1.6% on average. Its competing phases and elements may have used any of our builds. Put on one zero, their energies agreed within 0.13 meV per atom in nine of ten, but about one magnetic run in fifty ended in another state."}, "notes": ["A learned potential took the relaxation's first steps, and DFT finished it. No distortion of lower symmetry was looked for, except any that an order of spins or orbitals brings, so the crystal may be unstable against one.", "The hull is built from a list of measured and predicted phases of these elements, in the same method. Most of those were relaxed by a learned potential and then loosely by DFT, which in a few left the potential's cell as it was.", "In our tests the cohesive energies of 22 transition metals missed by 0.4 eV per atom on average, and a compound carries its elements' errors in proportion.", "The states at the Fermi level are averaged over about 0.1 eV.", "A label such as N1 counts that element's sites, in the structure's order.", "The formation energy is relative to hcp Sc (ferromagnetic in r²SCAN, unlike the real metal; the moments lower that metal by about 40 meV per Sc atom), ω-Ti (lower in r²SCAN than its usual form) and N₂ molecules.", "Our list of phases has no other structure of this formula, so none was compared."], "values": {"formation_energy_eV_per_atom": -2.007, "energy_above_hull_meV_per_atom": 18, "cohesive_energy_eV_per_atom": 6.63, "band_gap_eV": 0.0, "states_at_fermi_level_per_eV_per_atom": 0.34, "unenhanced_sommerfeld_coefficient_mJ_per_K2_per_mol_of_atoms": 0.81, "density_g_per_cm3": 5.05, "volume_Å3_per_atom": 10.02, "magnetic_order": "none", "dimensions_of_bonding": 3, "is_polar": false, "nearest_neighbours_Å": {"Ti–N": 2.12, "Sc–N": 2.16}, "neighbours": {"Sc": "6 N (2 at 2.16 and 4 at 2.19 Å), 2 Sc at 3.04 Å and 10 Ti (8 at 3.05 and 2 at 3.06 Å) [ScN₆ octahedron]", "Ti": "6 N (2 at 2.12, 2 at 2.15 and 2 at 2.16 Å), 7 Ti (1 at 3.03, 2 at 3.04 and 4 at 3.06 Å) and 5 Sc (4 at 3.05 and 1 at 3.06 Å) [TiN₆ octahedron]", "N1": "4 Ti at 2.15 Å and 2 Sc at 2.16 Å", "N2": "4 Ti (2 at 2.12 and 2 at 2.16 Å) and 2 Sc at 2.19 Å"}, "lowest_mixture_of_other_formulas": [{"formula": "ScTiN2", "space_group": "R-3m", "share_of_atoms": 0.667, "formation_energy_eV_per_atom": -2.065, "structure_is_from": "Alexandria"}, {"formula": "TiN", "space_group": "Fm-3m", "share_of_atoms": 0.333, "formation_energy_eV_per_atom": -1.943, "structure_is_from": "the Materials Project"}], "energy_above_that_mixture_meV_per_atom": 18}, "structure": {"cell": {"a": 3.044, "b": 4.321, "c": 9.139}, "sites": [["Sc", "2a", 0, 0, 0], ["Ti", "4i", 0, 0, 0.3344], ["N", "2d", 0.5, 0, 0.5], ["N", "4j", 0.5, 0, 0.1728]], "relaxed_in": "r²SCAN", "before_relaxation": {"source": "a calculated one from the Alexandria database", "space_group": "Immm", "cell": {"a": 3.056, "b": 4.337, "c": 9.195}, "sites": [["Sc", "2a", 0, 0, 0], ["Ti", "4i", 0, 0, 0.3341], ["N", "2d", 0.5, 0, 0.5], ["N", "4j", 0.5, 0, 0.1726]]}}, "notes_on_the_results": {"notes": ["Through its 6 N, Sc shares edges with 2 Sc and 10 Ti, and corners with 2 Sc (Sc–N–Sc 180°) and 4 Ti. Through its 6 N, Ti shares edges with 5 Sc and 7 Ti, and corners with 2 Sc and 4 Ti (Ti–N–Ti 176 to 180°).", "The relaxed crystal is itself among the listed phases, one from Alexandria.", "No lower state came from starting with parallel or opposed spins. The first, coarse run had moments, which died in the relaxation."]}, "run_times": {"relaxation_and_ground_state": ["The learned potential PET-MAD, first guess at the structure, which DFT may not use (6 atoms): 13 s on 4 vCPUs (AMD EPYC).", "r²SCAN single point, 12 runs: from 3 s (6 atoms, 512 k-points, light settings) to 26 s (12 atoms, 256 k-points, spin-polarised, light settings) on 4 vCPUs, summing to 2.6 min.", "r²SCAN relaxation, 3 runs (6 atoms): from 20 s (576 k-points, spin-polarised, 6 steps) to 24 s (1,536 k-points, 4 steps) on 4 vCPUs (Intel Xeon), summing to 67 s.", "r²SCAN single point with band energies (6 atoms, 960 k-points, bands at 593 k-points): 20 s on 4 vCPUs (Intel Xeon Platinum 8375C).", "Together these used 17 vCPU-minutes."]}}